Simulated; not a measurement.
{"fragment": "COOH", "formula": "CHO2", "covered_by": "PhEt*, 2 in the cell, or 1.3 a nm²", "abbreviations": {"PhEt": "ethylbenzene, C8H10"}, "face": "Ru(0001)", "about": "Part of a network of reactions for the thermal atomic layer deposition of Ru on itself. The slab was cut from the crystal at rev-vdW-DF2's lattice (a = 2.711, c = 4.276 Å), and is 6.4 Å thick, with its lowest 50% of atoms held. In rev-vdW-DF2's tests of this slab with Cl, CO and an adatom, a finer k-mesh than the energies' moved an energy of adsorption by up to 0.01 eV (0.5%), a wider cell (where the site was the same) by 0.01 eV (0.6%), and more held layers by 0.07 eV (3.3%), where the percentages are of those energies' mean size.", "method": "Plane-wave PAW DFT in our DFT code. rev-vdW-DF2 made the structures and vibrations, from starts that learned potentials proposed, and r²SCAN+rVV10, optB88-vdW and RPBE are single points on those structures. optB88-vdW is close kin to rev-vdW-DF2, so their agreement shows little. RPBE has no dispersion, so it binds large fragments too weakly, to the slab and to each other. A star marks what is adsorbed. Energies are electronic, with no zero-point energy unless they say so. PET-MAD ran with D3 dispersion. The slab is Ru100, with its lowest 50 atoms held, in a cell of 1.59 nm² by 25 Å, with a dipole correction. Its k-mesh is 2×2 shifted for structures and 3×3 shifted for energies, which are extrapolated from a Gaussian smearing of 0.2 eV. Each energy had a search for lower electronic states. rev-vdW-DF2's also tested for a magnet, and the other methods have spin only where it found one. In a bond or a structure the slab's atoms are marked (s) and the layer's (l), and z is from the slab's highest atom under the layer alone. Atoms count as bonded within 1.22 times the sum of their covalent radii plus 0.1 Å, and hollows of different stacking aren't told apart. Wavenumbers are with the slab held still, so by the reduced mass the stretch of a bond to one of its atoms is too low, by up to about half where that atom is much the lighter. The layer is held still too, so the stretch of a heavy atom's bond to one of its light atoms can be several times too low. The layer's copies are spectators, and whatever the equation names is added to them. Every structure has that same count, which stay whole on the slab but are arranged anew, and its energy is taken against the layer alone, as its own search arranged it, which needn't be the lowest way. What is added can squeeze the spectators into the rest of a small cell, which can cost more than on a wide face at this coverage. Only a metal atom that is added, bare or in a complex, may bond to spectators, and not if one of its ligands is their like. Any other bond to one counts as another species, and so as another step. Whether such a layer would form, or last at a process's temperature, isn't tested here.", "the_layer_alone_in_rev-vdW-DF2": {"copies_by_their_bonds": {"C to 1 Ru (×5)": 2}}, "known_errors": ["Against 9 binding energies of H, O and small molecules on Ru, Rh and Ir, derived from measurements, the mean absolute error was 0.33 eV (29% of the mean size) in rev-vdW-DF2, 0.49 (43%) in r²SCAN+rVV10, 0.33 (29%) in optB88-vdW and 0.29 (25%) in RPBE. In rev-vdW-DF2, all of them were too strong. RPBE's error is mostly that of NH₃ and two alkanes, which it binds too weakly or not at all. In rev-vdW-DF2, 7 differences between them of over 0.2 eV (0.61 on average) were 25% off, and 100% had the right sign. So rev-vdW-DF2 missed our pass mark (0.2 eV and 25%, with differences under 50% off and 85% right in sign). Trends between faces are barely tested. No measured case had a halogen, a precursor or a large ligand, or was on Mo or a compound.", "That check is of clean faces. Among spectators only two values were checked, water's binding among O on Ru and CO's barrier to burning among O on Rh (with 0.44 of a layer, against the measured 0.5), and the mean absolute error was 0.18 eV (20% of the mean size) in rev-vdW-DF2, 0.33 (37%) in r²SCAN+rVV10, 0.18 (21%) in optB88-vdW and 0.27 (30%) in RPBE. These are too few for a pass.", "A lower arrangement may exist. A fragment that is no step's reactant has seldom had such a start.", "Of 161 random states and tops on covered faces, a search twice as long from another seed found one lower by over 0.1 eV for 29 (18%), by 1.12 eV at most, and only a higher one for 25. It found one for 1 of the 2 that had none.", "In 14 random cases with no spin in the narrower cells, VASP's r²SCAN+rVV10 gave the saddles' heights over their two ends within 0.008 eV of this program's on average (1.0% of their mean size), and 0.04 eV at worst."], "search": "The learned potential PET-MAD relaxed 73 starts, and then 32 changes to the lowest. Some were set aside, as it bonded to a spectator (3 starts); it broke up (1 start). Another learned potential relaxed the lowest again. DFT relaxed 4 of the proposed structures.", "reaction": "2 H2O(g) + CH4(g) → COOH* + 3.5 H2(g)", "its_energy_eV": {"covered": {"rev-vdW-DF2": 0.74, "r²SCAN+rVV10": 0.81, "optB88-vdW": 0.67, "RPBE": 1.74, "range": "1.07 eV, 108% of their mean size (0.14 eV without RPBE)", "signs": "agree"}, "clean": {"rev-vdW-DF2": 1.01, "r²SCAN+rVV10": 1.11, "optB88-vdW": 0.96, "RPBE": 1.88}}, "rise_from_the_clean_face_eV": {"rev-vdW-DF2": -0.28, "r²SCAN+rVV10": -0.3, "optB88-vdW": -0.29, "RPBE": -0.13, "range": "0.17 eV, 68% of their mean size (0.02 eV without RPBE)", "signs": "agree"}, "in_rev-vdW-DF2": {"bonded": "O to 1 Ru; C to 1 Ru", "bonded_on_the_clean_face": "O to 1 Ru; C to 1 Ru", "bonds_to_the_slab_Å": {"O1–Ru(s)": [2.18], "C2–Ru(s)": [2.02]}, "own_bonds_Å": {"O1–C2": 1.27, "C2–O3": 1.35, "O3–H4": 0.98}, "bader_charge_e": -0.49, "bader_charges_e": {"O1": -1.12, "C2": 1.16, "O3": -1.09, "H4": 0.56}, "work_function_eV": {"the_layer_alone": 3.92, "with_it": 4.04}, "wavenumbers_cm-1": "53 151 153 256 343 478 596 692 1096 1210 1406 3520", "to_the_nearest_spectators_Å": ["O1–H(l) 2.34", "O1–H(l) 2.56"], "structure_Å": "O1 0.00 0.00 2.03; C2 0.62 -1.10 1.86; O3 0.98 -1.72 3.00; H4 1.45 -2.54 2.72; Ru(s) -0.29 0.52 -0.06; Ru(s) 1.05 -1.79 0.01; H(l) -2.30 0.04 2.50; H(l) 0.28 2.50 2.52"}, "notes": ["Some of the clean face's values are from a cell of another width."], "run_times": ["a search for a fragment's layers with the learned potential PET-MAD (208 atoms): 3,954 s on 16 vCPUs (AMD EPYC).", "anneals by molecular dynamics, and relaxations with a learned potential, and not DFT (136 atoms): 114 s on one shared H100.", "relaxations with a learned potential, and not DFT, 2 runs (136 to 140 atoms): 2 s each on one shared H100.", "rev-vdW-DF2 relaxation of a slab in our DFT code, 8 runs (136 to 140 atoms): 252 to 2,647 s each on 16 vCPUs (AMD EPYC, Intel Xeon).", "rev-vdW-DF2 single point on a slab in our DFT code, with a search for lower electronic states, 3 runs (136 to 140 atoms): 80 to 1,346 s each on 16 vCPUs (AMD EPYC).", "a search for a fragment's poses with the learned potential PET-MAD (104 atoms): 451 s on 16 vCPUs (AMD EPYC).", "a search for a fragment's poses among spectators with the learned potential PET-MAD (140 atoms): 629 s on 16 vCPUs (Intel Xeon).", "r²SCAN+rVV10 single point on a slab in our DFT code, with a search for lower electronic states, 2 runs (136 to 140 atoms): 437 to 550 s each on 16 vCPUs (AMD EPYC).", "optB88-vdW single point on a slab in our DFT code, with a search for lower electronic states, 2 runs (136 to 140 atoms): 120 to 137 s each on 16 vCPUs (AMD EPYC).", "RPBE single point on a slab in our DFT code, with a search for lower electronic states, 2 runs (136 to 140 atoms): 109 to 110 s each on 16 vCPUs (AMD EPYC).", "rev-vdW-DF2 force constants of an adsorbate by finite differences in our DFT code (140 atoms): 1,110 s on 16 vCPUs (AMD EPYC)."]}